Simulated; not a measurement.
{"formula": "CuGaS1.5Se0.5", "space_group": "I-42d", "property": "random alloy", "of": {"alloy": "CuGa(S1-xSex)2", "x": 0.25}, "method": {"name": "r²SCAN on a special quasirandom cell of 96 atoms, at 0 K and without the entropy of mixing; the gap is HSE06's without spin–orbit coupling, self-consistent on one k-point, plus what a dense mesh adds in the end members, and with degenerate band edges averaged", "program": "The DFT code, and icet 4.0 for the arrangement", "known_error": "In our tests on 14 alloys of tetrahedral semiconductors, the gap (with spin–orbit coupling, where that was calculated) was on average 0.2 eV narrower than the measured one (mostly at low temperature); outside the nitrides the bowing was on average 0.1 eV off, and usually too small; and six alloys' interaction parameters lay on average 0.03 eV from those fitted to phase diagrams, usually above."}, "notes": ["The distances are means over each shared site's 4 nearest atoms.", "Our list of phases has no other structure of this formula, so none was compared."], "values": {"band_gap_eV": 1.93, "band_gap_with_spin_orbit_eV": 1.92, "gap_type": "direct", "valence_top_at": "Γ", "conduction_bottom_at": "Γ", "bowing_at_this_x_eV": 0.12, "end_members_gaps_in_this_structure_eV": {"CuGaS2": 2.15, "CuGaSe2": 1.35}, "mixing_energy_meV_per_atom": 5.8, "interaction_parameter_eV_per_shared_site": 0.062, "formation_energy_eV_per_atom": -0.672, "density_g_per_cm3": 4.74, "volume_Å3_per_atom": 19.35, "volume_above_vegards_law_percent": -0.1, "mean_nearest_neighbour_distances_Å": {"Cu–S": 2.29, "Cu–Se": 2.42, "Ga–S": 2.3, "Ga–Se": 2.4}}, "measured": ["Measured on undoped CuGaS1.5Se0.5 (alloy, I-42d): optical gap 2.14 eV (absorption).", "Measured on undoped CuGaS1.5Se0.5 (alloy, I-42d): optical gap 2.14 eV (temperature not clearly stated, probably 77 K, absorption)."], "structure": {"cell": {"a": 5.39, "c": 10.656}, "sites": [["Cu", "4a", 0, 0, 0], ["Ga", "4b", 0, 0, 0.5], [{"S": 0.75, "Se": 0.25}, "8d", 0.249, 0.25, 0.125]], "relaxed_in": "r²SCAN", "starting_structure": "one between the relaxed CuGaS2 and CuGaSe2, both begun in the structure of CuGaS2, which is a measured one from the Crystallography Open Database"}, "ground_state": {"method": "r²SCAN", "program": "dft", "energy_above_hull_meV_per_atom": 6}, "notes_on_the_results": {"notes": ["The structure is the supercell's average, in CuGaS2's symmetry, and the atoms lie up to 0.21 Å from its sites. A learned potential took the relaxation's first steps, and DFT finished it.", "The formation energy is relative to fcc Cu, α-Ga, orthorhombic S₈ and trigonal Se."]}, "run_times": {"this_property": ["r²SCAN single point, 7 runs (8 atoms): from 7 s to 15 s (both of those: 75 k-points, spin-polarised) on 4 vCPUs, summing to 83 s.", "r²SCAN relaxation, 2 runs (8 atoms): 6 s (75 k-points, 4 steps) and 14 s (5×5×5 k-mesh, 5 steps) on 4 vCPUs (AMD EPYC).", "r²SCAN relaxation (96 atoms, 2×2×2 k-mesh, 4 steps): 2.2 min on 16 vCPUs (AMD EPYC).", "r²SCAN single point with band energies, 6 runs (8 atoms): from 4 s (75 k-points, bands at 3 k-points) to 24 s (147 k-points, bands at 90 k-points) on 4 vCPUs (AMD EPYC), summing to 65 s.", "r²SCAN single point with band energies (96 atoms, 1 k-point, bands at 1 k-point): 23 s on 16 vCPUs (AMD EPYC).", "The learned potential PET-MAD, first guess at the structure, which DFT may not use (8 atoms): 12 s on 4 vCPUs (AMD EPYC).", "The learned potential PET-MAD, relaxations of the shaken end members, with the choice of their supercell (96 atoms): 60 s on 4 vCPUs (AMD EPYC).", "HSE06 single point with band energies, 4 runs (8 atoms, bands at 1 k-point): from 22 s (12 k-points) to 44 s (5×5×5 k-mesh) on 16 vCPUs (AMD EPYC), summing to 2.0 min.", "icet and the learned potential PET-MAD, search for a special quasirandom structure, and its relaxation to start DFT from (96 atoms): 47 s on 4 vCPUs (AMD EPYC).", "r²SCAN+SOC single point with band energies, 2 runs (8 atoms, 12 k-points, bands at 1 k-point): 14 to 19 s each on 4 vCPUs (AMD EPYC).", "HSE06 single point with unfolded bands (96 atoms, 1 k-point, bands at 1 k-point): 12 min on 32 vCPUs (AMD EPYC).", "Together these used 8.1 vCPU-hours.", "Its runs, timed or not, include those on its pure end members."]}}